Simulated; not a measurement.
{"formula": "KCoF3", "space_group": "Pm-3m", "property": "the optical frequencies, with the atoms that move in each", "method": {"name": "lattice dynamics at Γ, starting from the crystal as relaxed in HSE06+D3", "program": "our DFT code", "run_in": "HSE06+D3", "as_run": ["Our DFT code calculated the vibrations at Γ by perturbation theory in HSE06+D3, for the relaxed crystal, in its magnetic order and averaged over that order's domains. The force constants come from a coarser k-mesh than usual, on which soft polar vibrations come out too soft."], "in_general": "The harmonic frequencies at the zone centre of the primitive cell are calculated in the ground state's own method and magnetic order, for a metal or an insulator. They leave out the longitudinal shift, anharmonicity and the rest of the zone, so they can't show that a crystal is stable. Against 15 or more crystals' measurements, r²SCAN's and HSE06's highest frequency was typically 2 or 3% off, more if soft. Our DFT code gives the force constants, or VASP the forces on displaced atoms, from which our own scripts take them. The scripts impose the crystal's symmetry and the acoustic sum rule, and find the modes."}, "values": {"lowest_optical_vibration_at_Γ_in_cm⁻¹": 129, "highest_vibration_at_Γ_without_the_longitudinal_shift_in_cm⁻¹": 441}, "structure": {"cell": {"a": 4.05}, "sites": [["K", "1a", 0, 0, 0], ["Co", "1b", 0.5, 0.5, 0.5], ["F", "3c", 0, 0.5, 0.5]], "relaxed_in": "HSE06+D3", "starting_structure": "a measured one from the Crystallography Open Database"}, "notes_on_the_results": {"notes": ["Our DFT code calculated the vibrations at Γ by perturbation theory in HSE06+D3, for the relaxed crystal, in its magnetic order and averaged over that order's domains. The force constants come from a coarser k-mesh than usual, on which soft polar vibrations come out too soft.", "Optical vibrations at Γ in cm⁻¹, each with the element that has the largest share of its kinetic energy: 129 (×3, 75% K), 168 (×3, 100% F), 220 (×3, 64% F), 441 (×3, 85% F).", "Each element's frequency in cm⁻¹, if one of its atoms moved in every primitive cell, all in step, with the other atoms held, as a root mean square over sites and directions: K 112, Co 219 and F 275. The root mean square of all the frequencies at Γ, with the three acoustic ones as zero, is 240 cm⁻¹."]}, "run_times": {"this_calculation": ["Our DFT code, HSE06+D3 DFPT Γ-point phonons with their ground state (10 atoms, 3×3×3 k-mesh, spin-polarised): 7.3 min on 16 vCPUs (AMD EPYC)."]}}